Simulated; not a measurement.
{"formula": "Li2PbThTe4", "space_group": "P2/m", "property": "refractive index and optical absorption", "method": {"name": "r²SCAN+rVV10 by independent particles, moved to HSE06's gap, without excitons, local fields, phonons or spin–orbit coupling", "program": "dft", "known_error": "In our tests on 54 crystals with direct gaps over 1.2 eV, it missed the refractive index measured below the gap by 3% on average, while Abbe numbers were about a quarter too high, and absorption near the edge was often only half the measured."}, "notes": ["If p, d or f levels of Pb and Te form a band edge, spin–orbit coupling mixes them, which can brighten a weak or forbidden transition, though not one that parity forbids, and can shrink the spread between polarisations.", "The onsets share the error of HSE06's gap. In our tests on 150 semiconductors to which it gave 1 to 4 eV, HSE06 missed the measured gap by 0.3 eV on average, and was up to about 1 eV too narrow in ionic ones.", "Coordinates of k are in the reciprocal axes of the conventional cell.", "The remaining notes are on the crystal's structure and ground state.", "Without spin–orbit coupling, a narrow gap in r²SCAN+rVV10 of a compound of Sb, Te, Hg or Tl can be too wide as well as too narrow."], "caution": "Some of these results are doubtful; see the notes after them.", "structure": {"cell": {"a": 7.446, "b": 4.478, "c": 7.78, "beta": 109.7}, "sites": [["Li", "1a", 0, 0, 0], ["Li", "1f", 0, 0.5, 0.5], ["Pb", "1e", 0.5, 0.5, 0], ["Th", "1g", 0.5, 0, 0.5], ["Te", "2m", 0.2367, 0, 0.7358], ["Te", "2n", 0.2385, 0.5, 0.2535]], "relaxed_in": "r²SCAN+rVV10", "starting_structure": "a calculated one from the Alexandria database"}, "values": {"refractive_index_at_long_wavelengths": 3.06, "electronic_permittivity": 9.38, "refractive_index_at_589_nm": 3.66, "refractive_index_at_589_nm_by_polarisation": {"at 9° from a": 3.45, "along b": 3.73, "nearly perpendicular to the ab plane": 3.8}, "birefringence_at_long_wavelengths": 0.166, "birefringence_at_589_nm": 0.35, "abbe_number": null, "onset_of_direct_absorption_at_1_per_μm_eV": 2.16, "onset_above_band_gap_eV": 0.93, "onset_of_direct_absorption_at_10_per_μm_eV": 2.57, "direct_absorption_at_589_nm_per_μm": 0.78, "efficiency_of_an_ideal_solar_cell_0.5_μm_thick_by_direct_absorption_percent": 12.1}, "ground_state": {"method": "r²SCAN+rVV10", "program": "dft", "energy_above_hull_meV_per_atom": 24, "magnetic_order": "none"}, "notes_on_the_results": {"notes": ["Every transition is moved up by 0.22 eV, which makes the least direct gap 1.57 eV, as in HSE06. The band gap in HSE06 is 1.23 eV, and without phonons nothing is absorbed between the two.", "The transition across r²SCAN+rVV10's least direct gap, at the zone-boundary point k = (0.5, 0, −0.5), is forbidden or nearly so: its Kane energy 2|p|²/m is under 0.01 eV. The first transition at that point whose mean Kane energy is 1 eV or more lies 1.03 eV higher.", "Direct absorption that is under 1 per μm, but can still matter in a thick piece, begins at the least direct gap of 1.57 eV.", "Some polarisation reaches 1 per μm at 1.88 eV, and at 2.37 eV all of them do, a spread of 0.49 eV. The first polarisation lies nearly perpendicular to the bc plane and the last at 28° from a, 57° apart. In between, the strongest absorption falls back to 1.1 per μm, at 2.02 eV.", "Up to 9 eV, the mean ε₂, smoothed by 0.1 eV, has peaks of 16 at 3.3 eV and 15 at 3.9 eV.", "Light of 589 nm lies above the direct gap, so the index there is the real part of a complex one, which we haven't tested and which can change fast with the wavelength. The mean index rises by 0.7513 from 656 to 486 nm, for an Abbe number of 3.6, which doesn't count, since the crystal absorbs at or near those wavelengths.", "Sunlight (AM1.5G) offers 38.6 mA/cm² above the band gap of 1.23 eV, of which a film 500 nm thick on a mirror, with no reflection at its front, absorbs 14.5 by direct transitions. With only the radiative loss of a perfect absorber with that gap, a film's efficiency would be 12.1%. With so indirect a gap a real film also absorbs with a phonon's help, as silicon does, and could be far more efficient.", "Spin–orbit coupling, which is left out, narrows the least direct gap by 0.11 eV, and may move the onsets by as much."]}, "run_times": {"this_property": ["HSE06 single point with band energies (8 atoms, 54 k-points, bands at 7 k-points): 50 s on 16 vCPUs (Intel Xeon).", "r²SCAN+rVV10 single point with independent-particle optics (8 atoms, 80 k-points, 104 bands, k·p interpolation between the k-points): 2.4 min on 4 vCPUs (Intel Xeon).", "r²SCAN+rVV10 single point with independent-particle optics (8 atoms, 80 k-points, 1 k-point for the optics, 26 empty bands): 45 s on 4 vCPUs (Intel Xeon).", "Together these used 26 vCPU-minutes."]}}